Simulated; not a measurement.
{"formula": "FeAsSe", "space_group": "Pmn2_1", "property": "magnetic ground state among collinear orders", "method": {"name": "r²SCAN", "program": "dft", "known_error": "On metals of V to Ni other than oxides and halides in our tests, it told rightly whether a magnet has a net moment or is an antiferromagnet in 82 of 96, made strong magnets' net moments 14% too large on average, and gave moments to 13 of 22 that have no magnetic order. Its competing phases and elements may have used any of our builds. Put on one zero, their energies agreed within 0.13 meV per atom in nine of ten, but about one magnetic run in fifty ended in another state."}, "notes": ["The moments are spins alone, and a site's is that within a sphere whose radius is about 0.4 of its atom's shortest bond.", "Plain r²SCAN's moments in the antiferromagnetic metals that we tested were about right where the measured ones are large, but 1 to 2 μB too high where those are about 2 μB or less. Plain r²SCAN also gives moments, small or large, to many metals that have no magnetic order."], "caution": "Some of these results are doubtful; see the notes after them.", "structure": {"cell": {"a": 3.347, "b": 4.972, "c": 5.864}, "sites": [["Fe", "2a", 0, 0.2498, 0], ["As", "2a", 0, 0.4503, 0.3606], ["Se", "2a", 0, 0.0604, 0.6282]], "relaxed_in": "r²SCAN", "starting_structure": "a calculated one from the Open Quantum Materials Database"}, "values": {"magnetic_order": "antiferromagnetic", "kind_of_order_is_decided_in_this_method": true, "net_moment_μB_per_formula_unit": 0.0, "site_moments_μB": {"Fe": [1.16, -1.16], "Se": [0.04, -0.04]}, "list_of_orders": [{"order": "the ground state's order (spins opposed in none of the Fe–Fe pairs at 3.34 Å, all at 4.19 Å and none at 4.97 Å)", "energy_meV_per_magnetic_atom": -23}, {"order": "spins opposed in none of the Fe–Fe pairs at 3.34 Å, half at 4.19 Å and none at 4.97 Å", "energy_meV_per_magnetic_atom": -15.6}, {"order": "spins opposed in none of the Fe–Fe pairs at 3.34 Å, half at 4.19 Å and all at 4.97 Å", "energy_meV_per_magnetic_atom": -10.3}, {"order": "parallel spins (0.9 μB on Fe)", "energy_meV_per_magnetic_atom": 0}, {"order": "spins opposed in all of the Fe–Fe pairs at 3.34 Å, half at 4.19 Å and none at 4.97 Å", "energy_meV_per_magnetic_atom": 59}]}, "ground_state": {"method": "r²SCAN", "program": "dft", "energy_above_hull_meV_per_atom": 53}, "notes_on_the_results": {"notes": ["By their coarse meshes of k-points, the list's energies can be several meV off.", "Spins are parallel out to 3.35 Å, and opposed in all of the Fe–Fe pairs at 4.19 Å and in none at 4.97 Å. The spins form alternating (001) layers, 2.9 Å apart.", "This is the lowest state found from 18 collinear starts. The list's distances and energies, per Fe, are from rougher runs with fewer k-points, on the structure relaxed from parallel spins. With the two compared states relaxed and with the full k-points, this state lies 24 meV per Fe below parallel spins. The list leaves out further states, from +31 up."]}}